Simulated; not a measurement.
{"formula": "LaCoRhGe2", "space_group": "I-4m2", "property": "orbital make-up of the electronic states", "method": {"name": "r²SCAN, with Löwdin's projections of the states", "program": "our DFT code", "known_error": "In our tests on 61 crystals, our DFT code and VASP agreed within 0.05 eV on a centre and 1 point on a share nine times in ten, but another choice of orbitals often changes a share by 10 to 60% of itself, and typically moves a centre by 0.1 eV, or by 0.3 for an early metal's d and 0.7 for a metal's p."}, "notes": ["Our DFT code projects the states on free atoms' orbitals, made orthogonal by Löwdin's method, and our own script averages over energy, so counts and shares are approximate.", "A shell's centre is the mean energy of the middle 80% of its filled states, over all its element's atoms, and its marks are the means around their 10% and 90% points. Its count includes its share of the bonds, so a formally empty shell has one too.", "Energies are from the Fermi level, and states are counted down to −12 eV, or −17 for La 5d, Ge 4s and Ge 4p. A shell may have gaps between its marks, so its centre is a mean and needn't be a level. Weight in a distant band can pull a mark far out, and the centre too.", "Densities of states are of both spins, and are converged to about 5%, except beside narrow peaks and in dips. Those at the Fermi level are averaged over about 0.1 eV, so beside a steep edge they take in its tail.", "The rest of the states lies in shells that aren't named, such as most elements' outer s, or in no orbital, as between the atoms. Most metals' empty p shells aren't projected on, so their neighbours' counts and shares take in part of that weight.", "The d shell of La is wide enough to take in part of the neighbours' states, so its weight in the filled states and at the Fermi level can be too high.", "The f shell of La is empty in the free atom, so its count is mixed in from other states, and its weight in the filled states and at the Fermi level depends much on the projection.", "The remaining notes are on the crystal's structure and ground state.", "r²SCAN puts the magnetic metals Cr, Fe and Co too low in energy beside many of their compounds, so one that has been made can seem unstable, most of all where that element is among its competing phases.", "r²SCAN can give a metal moments that are too large, or that the real one lacks, and can choose the wrong order."], "structure": {"cell": {"a": 4.222, "c": 10.215}, "sites": [["La", "2a", 0, 0, 0], ["Co", "2c", 0, 0.5, 0.25], ["Rh", "2d", 0, 0.5, 0.75], ["Ge", "4e", 0, 0, 0.3661]], "relaxed_in": "r²SCAN", "starting_structure": "a calculated one from the Alexandria database"}, "values": {"filled_shells": {"La 5d": {"electrons_per_atom": 2.1, "centre_eV": -2.67, "lower_mark_eV": -8.1, "upper_mark_eV": -0.3}, "La 4f": {"electrons_per_atom": 0.2, "centre_eV": -1.92, "lower_mark_eV": -5.3, "upper_mark_eV": -0.3}, "Co 3d": {"electrons_per_atom": 7.8, "centre_eV": -1.96, "lower_mark_eV": -3.6, "upper_mark_eV": -0.7}, "Rh 4d": {"electrons_per_atom": 8.4, "centre_eV": -2.86, "lower_mark_eV": -4.7, "upper_mark_eV": -1.1}, "Ge 4s": {"electrons_per_atom": 1.4, "centre_eV": -9.15, "lower_mark_eV": -10.2, "upper_mark_eV": -5.1}, "Ge 4p": {"electrons_per_atom": 2.9, "centre_eV": -3.28, "lower_mark_eV": -5.8, "upper_mark_eV": -0.9}}, "states_at_the_fermi_level_per_eV_per_atom": 0.57, "mean_states_per_eV_per_atom_in_ranges_from_the_fermi_level": {"−1.5 to 0 eV": 0.86, "−0.3 to 0 eV": 0.64, "0 to 0.3 eV": 0.57, "0 to 1.5 eV": 0.54}, "shares_at_the_fermi_level_percent": {"La 5d": 26, "Co 3d": 24, "Ge 4p": 22, "Rh 4d": 18, "La 4f": 3, "Ge 4s": 2, "the rest": 7}, "states_at_the_fermi_level_per_eV_per_atom_of_its_element": {"La 5d": 0.74, "La 4f": 0.074, "Co 3d": 0.67, "Rh 4d": 0.5, "Ge 4s": 0.03, "Ge 4p": 0.31}}, "ground_state": {"method": "r²SCAN", "program": "our DFT code", "energy_above_hull_meV_per_atom": 13, "magnetic_order": "antiferromagnetic"}, "notes_on_the_results": {"notes": ["Within 1.5 eV of the Fermi level the density of states, per eV and atom and averaged over about 0.1 eV, is highest (1.38) at −0.95 eV. Within 1.5 eV of the Fermi level it is lowest (0.42) at the upper end of that range."]}, "run_times": {"this_property": ["Our DFT code, r²SCAN single point with density of states (10 atoms, 294 k-points, 1,859-point k-mesh for the density of states, spin-polarised): 2.7 min on 16 vCPUs (AMD EPYC)."]}}